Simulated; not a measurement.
{"series": "Capture at the levels of As_N–Cd_Ga in wurtzite GaN", "what_changes": "the charge", "about": "These values are gathered from the members' own records, and the series may have further members that aren't given here. A pair of members is compared in the methods that have both. The methods disagree on it if two put it in opposite orders, each by more than any stated margin, and it's otherwise too close to tell if one is within that margin. Signs are counted likewise. A percentage is null where the mean size is within the margin. Agreement between methods doesn't show that they're right.", "quantities": [{"quantity": "the level above the valence band, in eV", "methods_and_checks": ["DFT, in supercells of 120 to 224 sites, with the screened hybrid HSE06, r²SCAN with 1/ε∞ of exact exchange (DD-r²SCAN), the middle-range hybrid HISS and plain r²SCAN. Each has its own band edges and its own curves, along the line between the two charges' minima. A small v is a vacancy. HSE06's levels passed their lab check, missing 55 measured ones, mostly in Si, Ge and GaN, by 0.13 eV on average (10% of the gap), while HISS's and r²SCAN's failed it. HSE06's differences within a host missed by 0.14 eV, nearly their own mean size, its only three in oxides were about 0.4 eV too shallow, and no gate oxide or silicon nitride was checked."], "members": [{"member": "(+1/0)", "HSE06": 0.51, "DD-r²SCAN": 0.62, "HISS": 0.63, "r²SCAN": 0.17}, {"member": "(0/-1)", "note": "Its own record has further notes.", "HSE06": 1.52, "DD-r²SCAN": 1.74, "HISS": 1.81, "r²SCAN": 1.09}], "agreement": {"margin": 0.03, "all methods": {"on_each_member's_sign": {"agree": 2, "disagree": 0}, "on_each_pair's_order": {"disagree": 0}}, "DD-r²SCAN against HSE06": {"on_each_member's_sign": {"agree": 2, "disagree": 0}, "on_each_pair's_order": {"disagree": 0}, "mean_difference": 0.165, "mean_absolute_difference_as_percent_of_the_mean_size": 16.3, "mean_absolute_difference_in_changes_between_members_as_percent_of_their_mean_size": 10.9}, "HISS against HSE06": {"on_each_member's_sign": {"agree": 2, "disagree": 0}, "on_each_pair's_order": {"disagree": 0}, "mean_difference": 0.205, "mean_absolute_difference_as_percent_of_the_mean_size": 20.2, "mean_absolute_difference_in_changes_between_members_as_percent_of_their_mean_size": 16.8}, "r²SCAN against HSE06": {"on_each_member's_sign": {"agree": 2, "disagree": 0}, "on_each_pair's_order": {"disagree": 0}, "mean_difference": -0.385, "mean_absolute_difference_as_percent_of_the_mean_size": 37.9, "mean_absolute_difference_in_changes_between_members_as_percent_of_their_mean_size": 8.9}}}, {"quantity": "the mean of the two charges' relaxation energies, in eV", "methods_and_checks": ["DFT, in supercells of 120 to 224 sites, with the screened hybrid HSE06, r²SCAN with 1/ε∞ of exact exchange (DD-r²SCAN), the middle-range hybrid HISS and plain r²SCAN. Each has its own band edges and its own curves, along the line between the two charges' minima. A small v is a vacancy. These missed their lab check: 20 in HSE06, mostly in GaN, were too large by 0.17 eV on average (53% of their mean), as an offset and not a factor, though changes within a host were good to 28%."], "members": [{"member": "(+1/0)", "HSE06": 0.33, "DD-r²SCAN": 0.32, "HISS": 0.36, "r²SCAN": 0.27}, {"member": "(0/-1)", "note": "Its own record has further notes.", "HSE06": 0.41, "DD-r²SCAN": 0.42, "HISS": 0.46, "r²SCAN": 0.36}], "agreement": {"margin": 0.03, "all methods": {"on_each_member's_sign": {"agree": 2, "disagree": 0}, "on_each_pair's_order": {"disagree": 0}}, "DD-r²SCAN against HSE06": {"on_each_member's_sign": {"agree": 2, "disagree": 0}, "on_each_pair's_order": {"disagree": 0}, "mean_difference": 0.0, "mean_absolute_difference_as_percent_of_the_mean_size": 2.7, "mean_absolute_difference_in_changes_between_members_as_percent_of_their_mean_size": 25.0}, "HISS against HSE06": {"on_each_member's_sign": {"agree": 2, "disagree": 0}, "on_each_pair's_order": {"disagree": 0}, "mean_difference": 0.04, "mean_absolute_difference_as_percent_of_the_mean_size": 10.8, "mean_absolute_difference_in_changes_between_members_as_percent_of_their_mean_size": 25.0}, "r²SCAN against HSE06": {"on_each_member's_sign": {"agree": 2, "disagree": 0}, "on_each_pair's_order": {"disagree": 0}, "mean_difference": -0.055, "mean_absolute_difference_as_percent_of_the_mean_size": 14.9, "mean_absolute_difference_in_changes_between_members_as_percent_of_their_mean_size": 12.5}}}, {"quantity": "the classical barrier to capturing a hole, in eV, where the level is in the gap and the curves give one under 2.5", "methods_and_checks": ["DFT, in supercells of 120 to 224 sites, with the screened hybrid HSE06, r²SCAN with 1/ε∞ of exact exchange (DD-r²SCAN), the middle-range hybrid HISS and plain r²SCAN. Each has its own band edges and its own curves, along the line between the two charges' minima. A small v is a vacancy. These missed their lab check: half of 16 in HSE06 were 0.12 to 2.3 eV where the measured activation energy is under 0.09, so a high one doesn't show that the real capture is slow."], "members": [{"member": "(+1/0)", "HSE06": 0.03, "DD-r²SCAN": 0.09, "HISS": 0.06, "r²SCAN": 0.01}, {"member": "(0/-1)", "note": "Its own record has further notes. DD-r²SCAN's and r²SCAN's rest on an extended curve."}]}]}